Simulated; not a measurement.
{"formula": "Sr3Fe2O5", "space_group": "Immm", "property": "surface energy and band edges", "of": {"face": "(0 1 1)", "termination": "half a plane of Sr, with O at 0.37 Å, Sr at 0.73 Å and O at 1.20 Å beneath it as cut"}, "method": {"name": "r²SCAN+U (U = 2.5 eV on Fe) on a slab", "program": "dft", "known_error": "Magnets with a gap are untested, and on ten faces of other crystals ionisation energies were on average 0.8 eV too low in r²SCAN and 0.4 eV off in HSE06, and up to 1.7 and 1.1 too low. No slab in those tests had a U."}, "notes": ["The slab was started in the crystal's magnetic order, and no other was tried at the face.", "The moments are sizes, for each element's outermost atoms, however deep those lie. Each is within a sphere whose radius is about 0.4 of its atom's shortest bond, so a change in that bond at the face changes the value by that alone.", "The cut leaves half of one plane on each side, and a face that ends in a whole plane can have very different values.", "The cut breaks 21.4 Sr–O (2.65 to 2.66 Å) and 5.4 Fe–O (1.99 Å) bonds per nm², for the two new faces together.", "In the slab's middle, the orbitals that have a U started from the crystal's own filling. Near its faces they went on from a thinner slab's, which had started from that too. The free atoms were slightly shaken. The outer ions' other fillings weren't searched, and one may lie lower.", "The slab is bare and stoichiometric. A learned potential (PET-OMat) chose its cut and starting positions, from which r²SCAN+U relaxed it, with its middle held. A reconstruction may have been missed.", "The remaining notes are on the crystal's structure and ground state.", "In our tests on oxides, the gap in r²SCAN with a U missed measured ones by 0.5 eV on average, and was about as often too wide as too narrow.", "r²SCAN+U can choose the wrong magnetic order, or give one to a crystal that really has none."], "caution": "Some of these results are doubtful; see the notes after them.", "values": {"surface_energy_J_per_m2": 1.18, "ionisation_energy_eV": 3.0, "electron_affinity_eV": 1.55, "gap_at_face_eV": 1.45, "tensile_surface_stress_averaged_over_directions_N_per_m": 1.0, "outer_atoms_move_out_from_slab_middle_A": {"Sr": -0.08}, "moment_within_spheres_of_topmost_atoms_μB": {"Fe": 3.17}, "their_moment_within_spheres_in_the_crystal_μB": {"Fe": 3.37}}, "structure": {"cell": {"a": 3.502, "b": 3.971, "c": 20.945}, "sites": [["Sr", "2a", 0, 0, 0], ["Sr", "4i", 0, 0, 0.1878], ["Fe", "4i", 0, 0, 0.4036], ["O", "2c", 0.5, 0.5, 0], ["O", "4i", 0, 0, 0.3073], ["O", "4j", 0.5, 0, 0.0955]], "relaxed_in": "r²SCAN+U (U = 2.5 eV on Fe)", "starting_structure": "a calculated one from the Materials Project", "slab": {"atoms": 100, "thickness_A": 19.5, "surface_cell": {"a": 7.0, "b": 10.8, "gamma": 80.7}}}, "ground_state": {"method": "r²SCAN+U", "program": "dft", "energy_above_hull_meV_per_atom": 15, "magnetic_order": "antiferromagnetic"}, "notes_on_the_results": {"notes": ["Those differ slightly, which adds to the error of any difference between the runs, and can by itself fail a check.", "A calculation of the band edges in HSE06 failed.", "Another cut of this face gives 0.92 J/m².", "The remaining notes are on the crystal's structure and ground state.", "The lowest calculated mixture of competing phases rests on the fitted energy of Fe, with which that metal's compounds are usually off by 0.1 eV for each of its atoms, and seldom by over 0.3. Alloys and other metal-rich compounds of Fe are left out in r²SCAN+U, and one of them might lower the mixture."]}, "run_times": {"this_property": ["The learned potential PET-OMat, first guess at the structure, which DFT may not use (20 atoms): 10 s on 4 vCPUs (Intel Xeon).", "The learned potential PET-OMat, screening and relaxations of candidate slabs, 4 runs: from 50 s (at most 96 atoms, 1 face) to 6.8 min (at most 200 atoms, 4 faces) on 16 vCPUs, summing to 11 min.", "r²SCAN+U relaxation in a fixed cell, 13 runs (spin-polarised): from 29 s (20 atoms, 42 k-points, 5 steps) to 6.7 min (100 atoms, 6 k-points, cell with vacuum, 6 steps) on 16 vCPUs (AMD EPYC), summing to 33 min.", "r²SCAN+U single point, 16 runs (spin-polarised): from 12 s (20 atoms, 48 k-points) to 4.8 min (100 atoms, 12 k-points, cell with vacuum) on 16 vCPUs (AMD EPYC), summing to 21 min.", "r²SCAN+U single point, 3 runs (20 atoms, spin-polarised): from 26 s (9 k-points, cell with vacuum) to 27 s (42 k-points) on 4 vCPUs (AMD EPYC), summing to 79 s.", "r²SCAN+U single point with band energies, 5 runs (spin-polarised, cell with vacuum): from 3.3 min (40 atoms, 16 k-points, bands at 38 k-points) to 7.3 min (100 atoms, 12 k-points, bands at 17 k-points) on 16 vCPUs (AMD EPYC), summing to 30 min.", "r²SCAN+U single point with band energies (20 atoms, 32 k-points, bands at 1 k-point, spin-polarised): 25 s on 4 vCPUs (AMD EPYC).", "HSE06 single point with band energies (20 atoms, 32 k-points, bands at 4 k-points, spin-polarised): 36 s on 16 vCPUs (AMD EPYC 9R45).", "HSE06 single point (20 atoms, 9 k-points, spin-polarised, cell with vacuum): 13 min on 16 vCPUs (AMD EPYC).", "HSE06 single point, 2 runs (60 atoms, spin-polarised, cell with vacuum): 91 min (4 k-points) and 95 min (6 k-points) on 32 vCPUs (AMD EPYC).", "HSE06 single point, unfinished, 2 runs (60 atoms, 4 k-points, spin-polarised, cell with vacuum): 6.7 to 10 h each on 16 vCPUs (AMD EPYC).", "r²SCAN+U relaxation in a fixed cell, with its SCF unconverged (60 atoms, 6 k-points, spin-polarised, cell with vacuum): 16 min on 16 vCPUs (AMD EPYC).", "r²SCAN+U relaxation in a fixed cell (60 atoms, 6 k-points, spin-polarised, cell with vacuum, 20 steps): 1.7 h on 32 vCPUs (AMD EPYC).", "HSE06 single point, with its SCF unconverged (60 atoms, 4 k-points, spin-polarised, cell with vacuum): 18 min on 16 vCPUs (AMD EPYC).", "Together these used 458 vCPU-hours.", "These runs were for 5 cuts of its faces together."]}}